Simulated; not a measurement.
{"formula": "AgMg2GaTe4", "space_group": "I-42m", "property": "band gap under pressure", "method": {"name": "r²SCAN+rVV10, from cells of slightly less and more volume with the shape and atoms relaxed, at 0 K", "program": "dft", "known_error": "In our tests of r²SCAN on nine mostly stiff crystals without moments, the gap's dE/d ln V was on average 1.0 eV from the measured one and its dE/dP 7 meV per GPa, though a soft crystal's error per GPa can be many times that."}, "notes": ["The slopes leave out spin–orbit coupling, which can change them.", "The remaining notes are on the crystal's structure and ground state.", "r²SCAN+rVV10 puts Cu's and Ag's filled d levels too high, so such a compound's gap is typically 0.6 to 1.1 eV too narrow, and can close.", "With spin–orbit coupling a gap in r²SCAN+rVV10 is usually too narrow, so it needn't be nearer the real one than the gap without."], "values": {"gap_slope_with_pressure_meV_per_GPa": 79.3, "gap_slope_with_log_volume_eV": -3.41, "least_direct_gap_slope_with_log_volume_eV": -3.43, "hydrostatic_bulk_modulus_GPa": 43.0}, "structure": {"cell": {"a": 6.403, "c": 12.398}, "sites": [["Ag", "2a", 0, 0, 0], ["Mg", "4d", 0, 0.5, 0.25], ["Ga", "2b", 0, 0, 0.5], ["Te", "8i", 0.2383, 0.2383, 0.3792]], "relaxed_in": "r²SCAN+rVV10", "starting_structure": "a calculated one from the Alexandria database"}, "ground_state": {"method": "r²SCAN+rVV10", "program": "dft", "energy_above_hull_meV_per_atom": 15, "band_gap_eV": 1.75, "band_gap_with_spin_orbit_eV": 1.55, "magnetic_order": "none"}, "notes_on_the_results": {"notes": ["With 2% less and more volume (steps of 0.02 in ln V), and the shape and atoms relaxed, the pressure changes by +0.90 and −0.82 GPa, which is a bulk modulus of 43.0 GPa. Each 1% of volume changes a by 0.32% and c by 0.36%.", "The r²SCAN+rVV10 gap changes by +70 meV when squeezed and by −67 meV when stretched, so dE/d ln V is −3.41 eV and dE/dP is 79.3 meV per GPa.", "The gap stays direct, so the least direct gap has nearly the same slope."]}, "run_times": {"this_property": ["r²SCAN+rVV10 relaxation in a fixed cell, 7 runs (8 atoms, 147 k-points): from 6 s (2 steps) to 12 s (3 steps) on 16 vCPUs (AMD EPYC), summing to 57 s.", "r²SCAN+rVV10 single point with band energies, 3 runs (8 atoms, bands at 31 k-points): from 14 s (36 k-points) to 16 s (32 k-points) on 4 vCPUs (AMD EPYC), summing to 46 s.", "Together these used 18 vCPU-minutes."]}}